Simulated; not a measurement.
{"formula": "HfW2Fe9", "space_group": "R-3m", "property": "relaxed structure and formation energy", "method": {"name": "r²SCAN", "program": "dft", "known_error": "On magnetic metals in our tests, it missed measured formation enthalpies by 0.08 eV per atom and volumes by 2% on average. Its competing phases and elements may have used any of our builds. Put on one zero, their energies agreed within 0.13 meV per atom in nine of ten, but about one magnetic run in fifty ended in another state."}, "notes": ["A learned potential took the relaxation's first steps, and DFT finished it. No distortion of lower symmetry was looked for, except any that an order of spins or orbitals brings, so the crystal may be unstable against one.", "The values with spin–orbit coupling rest on a further run, with no atom moved and the spins started along c. All the others leave it out.", "The hull is built from a list of measured and predicted phases of these elements, in the same method. Most of those were relaxed by a learned potential and then loosely by DFT, which in a few left the potential's cell as it was.", "In our tests the cohesive energies of 22 transition metals missed by 0.4 eV per atom on average, and a compound carries its elements' errors in proportion.", "The states at the Fermi level are averaged over about 0.1 eV.", "A label such as Fe1 counts that element's sites, in the structure's order.", "The formation energy is relative to hcp Hf, bcc W and ferromagnetic bcc Fe.", "Our list of phases has no other structure of this formula, so none was compared.", "r²SCAN puts the magnetic metals Cr, Fe and Co too low in energy beside many of their compounds, so one that has been made can seem unstable, most of all where that element is among its competing phases. In our tests, the formation energies of CoSb, Co₂P, Zr₂Co, HfCo₂, FeGe, FeSi and Cr₃Si lay about 0.1 to 0.2 eV per atom above measured ones, but those of Pt's alloys with Cr or Fe (CrPt₃, FePt, FePt₃ and Fe₃Pt) lay about as far below.", "r²SCAN can give a metal moments that are too large, or that the real one lacks, and can choose the wrong order."], "structure": {"cell": {"a": 4.81, "c": 23.569}, "sites": [["Hf", "3a", 0, 0, 0], ["W", "6c", 0, 0, 0.1477], ["Fe", "3b", 0, 0, 0.5], ["Fe", "6c", 0, 0, 0.3332], ["Fe", "18h", 0.1654, 0.8346, 0.2481]], "relaxed_in": "r²SCAN", "before_relaxation": {"source": "a calculated one from the Alexandria database", "space_group": "R-3m", "cell": {"a": 4.743, "c": 23.311}, "sites": [["Hf", "3a", 0, 0, 0], ["W", "6c", 0, 0, 0.1425], ["Fe", "3b", 0, 0, 0.5], ["Fe", "6c", 0, 0, 0.3339], ["Fe", "18h", 0.1638, 0.8362, 0.2468]]}}, "values": {"formation_energy_eV_per_atom": 0.072, "energy_above_hull_meV_per_atom": 139, "cohesive_energy_eV_per_atom": 5.28, "band_gap_eV": 0.0, "states_at_fermi_level_per_eV_per_atom": 0.57, "unenhanced_sommerfeld_coefficient_mJ_per_K2_per_mol_of_atoms": 1.33, "density_g_per_cm3": 11.06, "volume_Å3_per_atom": 13.12, "magnetic_order": "ferromagnetic", "kind_of_order_is_decided_in_this_method": true, "net_moment_μB_per_formula_unit": 20.61, "formation_energy_with_spin_orbit_eV_per_atom": 0.075, "band_gap_with_spin_orbit_eV": 0.0, "states_at_fermi_level_with_spin_orbit_per_eV_per_atom": 0.62, "dimensions_of_bonding": 3, "is_polar": false, "nearest_neighbours_Å": {"Fe–Fe": 2.38, "W–Fe": 2.74, "Hf–Fe": 2.78}, "neighbours": {"Hf": "18 Fe (6 at 2.78 and 12 at 3.13 Å) and 2 W at 3.48 Å", "W": "12 Fe (3 at 2.74, 3 at 2.81 and 6 at 2.82 Å), 3 W at 2.92 Å and 1 Hf at 3.48 Å", "Fe1": "6 Fe at 2.38 Å and 6 W at 2.81 Å [icosahedron]", "Fe2": "9 Fe (3 at 2.43, 3 at 2.45 and 3 at 2.78 Å) and 3 Hf at 2.78 Å", "Fe3": "7 Fe at 2.38 to 2.45 Å, 3 W (1 at 2.74 and 2 at 2.82 Å) and 2 Hf at 3.13 Å [icosahedron]"}, "lowest_mixture_of_other_formulas": [{"formula": "HfFe5", "space_group": "F-43m", "share_of_atoms": 0.5, "formation_energy_eV_per_atom": -0.133, "structure_is_by_analogy": true}, {"formula": "Fe", "share_of_atoms": 0.333}, {"formula": "W", "share_of_atoms": 0.167}], "energy_above_that_mixture_meV_per_atom": 139}, "run_times": {"relaxation_and_ground_state": ["The learned potential PET-OMat, first guess at the structure, which DFT may not use (12 atoms): 8 s on 4 vCPUs (AMD EPYC).", "r²SCAN single point, 3 runs (12 atoms, spin-polarised): from 51 s (64 k-points) to 1.7 min (242 k-points, light settings) on 4 vCPUs (Intel Xeon), summing to 4.1 min.", "r²SCAN relaxation, 3 runs (spin-polarised): from 30 s (12 atoms, 256 k-points, 8 steps) to 67 s (24 atoms, 128 k-points, 7 steps) on 16 vCPUs, summing to 2.6 min.", "r²SCAN single point, 13 runs (12 atoms, light settings): from 20 s (242 k-points) to 6.1 min (242 k-points, spin-polarised) on 4 vCPUs (Intel Xeon), summing to 13 min.", "r²SCAN single point, 10 runs (spin-polarised): from 16 s (24 atoms, 121 k-points, light settings) to 47 s (24 atoms, 128 k-points, light settings) on 16 vCPUs, summing to 5.2 min.", "r²SCAN single point with band energies (12 atoms, 784 k-points, bands at 154 k-points, spin-polarised): 41 s on 16 vCPUs (Intel Xeon).", "r²SCAN single point with density of states (12 atoms, 108 k-points, 864-point k-mesh for the density of states, spin-polarised): 12 s on 16 vCPUs (Intel Xeon).", "r²SCAN+SOC single point with density of states (12 atoms, 108 k-points, 864-point k-mesh for the density of states): 28 s on 16 vCPUs (AMD EPYC).", "Together these used 3.6 vCPU-hours."]}}